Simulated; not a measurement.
{"formula": "In2Ga3", "space_group": "R-3m", "property": "orbital make-up of the electronic states", "method": {"name": "r²SCAN, with Löwdin's projections of the states", "program": "our DFT code", "known_error": "In our tests on 61 crystals, our DFT code and VASP agreed within 0.05 eV on a centre and 1 point on a share nine times in ten, but another choice of orbitals often changes a share by 10 to 60% of itself, and typically moves a centre by 0.1 eV, or by 0.3 for an early metal's d and 0.7 for a metal's p."}, "notes": ["Our DFT code projects the states on free atoms' orbitals, made orthogonal by Löwdin's method, and our own script averages over energy, so counts and shares are approximate.", "A shell's centre is the mean energy of the middle 80% of its filled states, over all its element's atoms, and its marks are the means around their 10% and 90% points. Its count includes its share of the bonds, so a formally empty shell has one too.", "Energies are from the Fermi level, and states are counted down to −17 eV. A shell may have gaps between its marks, so its centre is a mean and needn't be a level. Weight in a distant band can pull a mark far out, and the centre too.", "Densities of states are of both spins, and are converged to about 5%, except beside narrow peaks and in dips. Those at the Fermi level are averaged over about 0.1 eV, so beside a steep edge they take in its tail.", "The rest of the states lies in shells that aren't named, such as most elements' outer s, or in no orbital, as between the atoms.", "These states are calculated without spin–orbit coupling, which would split In 5p."], "structure": {"cell": {"a": 3.536, "c": 30.176}, "sites": [["In", "6c", 0, 0, 0.2059], ["Ga", "3a", 0, 0, 0], ["Ga", "6c", 0, 0, 0.3915]], "relaxed_in": "r²SCAN", "starting_structure": "a calculated one from the Alexandria database"}, "values": {"filled_shells": {"In 5s": {"electrons_per_atom": 1.2, "centre_eV": -4.89, "lower_mark_eV": -8.9, "upper_mark_eV": -1.2}, "In 5p": {"electrons_per_atom": 1.7, "centre_eV": -3.77, "lower_mark_eV": -8.4, "upper_mark_eV": -0.6}, "Ga 4s": {"electrons_per_atom": 1.2, "centre_eV": -5.72, "lower_mark_eV": -9.7, "upper_mark_eV": -1.5}, "Ga 4p": {"electrons_per_atom": 1.9, "centre_eV": -3.77, "lower_mark_eV": -8.6, "upper_mark_eV": -0.7}}, "states_at_the_fermi_level_per_eV_per_atom": 0.35, "mean_states_per_eV_per_atom_in_ranges_from_the_fermi_level": {"−1.5 to 0 eV": 0.39, "−0.3 to 0 eV": 0.35, "0 to 0.3 eV": 0.35, "0 to 1.5 eV": 0.42}, "shares_at_the_fermi_level_percent": {"Ga 4p": 46, "In 5p": 27, "Ga 4s": 14, "In 5s": 11, "the rest": 2}, "states_at_the_fermi_level_per_eV_per_atom_of_its_element": {"In 5s": 0.1, "In 5p": 0.23, "Ga 4s": 0.079, "Ga 4p": 0.27}}, "ground_state": {"method": "r²SCAN", "program": "our DFT code", "energy_above_hull_meV_per_atom": 77, "magnetic_order": "none"}, "notes_on_the_results": {"notes": ["Within 1.5 eV of the Fermi level the density of states, per eV and atom and averaged over about 0.1 eV, is highest (0.46) at the upper end of that range. Within 1.5 eV of the Fermi level it is lowest (0.34) at −0.05 eV."]}, "run_times": {"this_property": ["Our DFT code, r²SCAN single point with density of states (5 atoms, 12×12×12 k-mesh, 22×22×22 k-mesh for the density of states): 34 s on 16 vCPUs (Intel Xeon)."]}}